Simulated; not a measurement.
{"formula": "Ac5Nb2O12", "space_group": "C2/m", "property": "orbital make-up of the electronic states", "method": {"name": "r²SCAN, with Löwdin's projections of the states", "program": "our DFT code", "known_error": "In our tests on 61 crystals, our DFT code and VASP agreed within 0.05 eV on a centre and 1 point on a share nine times in ten, but another choice of orbitals often changes a share by 10 to 60% of itself, and typically moves a centre by 0.1 eV, or by 0.3 for an early metal's d and 0.7 for a metal's p."}, "notes": ["Our DFT code projects the states on free atoms' orbitals, made orthogonal by Löwdin's method, and our own script averages over energy, so counts and shares are approximate.", "A shell's centre is the mean energy of the middle 80% of its filled states, over all its element's atoms, and its marks are the means around their 10% and 90% points. Its count includes its share of the bonds, so a formally empty shell has one too.", "What a shell has below the lowest energy that is counted, as in the 2s bands of N, O and F, is left out, so its count can be short.", "Energies are from the valence-band top, and states are counted down to −12 eV. A shell may have gaps between its marks, so its centre is a mean and needn't be a level. Weight in a distant band can pull a mark far out, and the centre too.", "The shares of the highest filled and the lowest empty state are means over any states that are degenerate with them. Those within 0.3 eV can differ, since a flatter band nearby can outweigh that state.", "The rest of the states lies in shells that aren't named, such as most elements' outer s, or in no orbital, as between the atoms. Most metals' empty p shells aren't projected on, so their neighbours' counts and shares take in part of that weight.", "The d shell of Ac is wide enough to take in part of the neighbours' states, so its weight in the filled states can be too high.", "The f shell of Ac is empty in the free atom, so its count is mixed in from other states, and its weight in the filled states depends much on the projection.", "The values leave out spin–orbit coupling.", "The remaining notes are on the crystal's structure and ground state.", "r²SCAN can choose the wrong magnetic order, or give one to a crystal that really has none."], "caution": "The crystal's structure or ground state is in some doubt; see the notes after the results.", "values": {"filled_shells": {"Ac 6d": {"electrons_per_atom": 1.0, "centre_eV": -4.07, "lower_mark_eV": -5.8, "upper_mark_eV": -2.8}, "Ac 5f": {"electrons_per_atom": 0.4, "centre_eV": -3.46, "lower_mark_eV": -5.4, "upper_mark_eV": -2.5}, "Nb 4d": {"electrons_per_atom": 2.7, "centre_eV": -5.21, "lower_mark_eV": -6.4, "upper_mark_eV": -0.9}, "O 2p": {"electrons_per_atom": 4.7, "centre_eV": -3.91, "lower_mark_eV": -5.8, "upper_mark_eV": -2.6}}, "shares_within_0.3_eV_of_the_valence_band_top_percent": {"Nb 4d": 72, "O 2p": 21, "Ac 6d": 2, "Ac 5f": 1, "the rest": 4}, "shares_within_0.3_eV_of_the_conduction_band_bottom_percent": {"Nb 4d": 76, "O 2p": 17, "Ac 6d": 3, "Ac 5f": 1, "the rest": 3}, "shares_of_the_highest_filled_state_percent": {"Nb 4d": 74, "O 2p": 22, "Ac 6d": 1, "Ac 5f": 1, "the rest": 2}, "shares_of_the_lowest_empty_state_percent": {"Nb 4d": 72, "O 2p": 16, "Ac 6d": 5, "Ac 5f": 2, "the rest": 5}}, "structure": {"cell": {"a": 13.327, "b": 6.254, "c": 8.128, "beta": 107.38}, "sites": [["Ac", "2a", 0, 0, 0], ["Ac", "4i", 0.3087, 0, 0.6666], ["Ac", "4i", 0.3116, 0, 0.1431], ["Nb", "4h", 0, 0.231, 0.5], ["O", "4i", 0.0017, 0, 0.6795], ["O", "4i", 0.4985, 0, 0.6629], ["O", "8j", 0.1535, 0.259, 0.5748], ["O", "8j", 0.1565, 0.2497, 0.0807]], "relaxed_in": "r²SCAN", "starting_structure": "a calculated one from the Alexandria database"}, "ground_state": {"method": "r²SCAN", "program": "our DFT code", "energy_above_hull_meV_per_atom": 8, "magnetic_order": "antiferromagnetic"}, "notes_on_the_results": {"notes": ["The remaining notes are on the crystal's structure and ground state.", "Where a spin is spread over several atoms, as here, the gap in r²SCAN was typically about half of HSE06's in our tests."]}, "run_times": {"this_property": ["Our DFT code, r²SCAN single point with density of states (38 atoms, 5×5×5 k-mesh, 10×10×10 k-mesh for the density of states, spin-polarised): 24 min on 16 vCPUs (Intel Xeon)."]}}